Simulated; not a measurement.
{"property": "capture of carriers at a defect's level", "host": "β-Si₃N₄", "formula": "Si3N4", "space_group": "P6_3/m", "defect": "C on a site of Si next to an interstitial H", "symbol": "C_Si–H_i", "level": "(0/-1)", "method": "Every value is calculated by DFT, and not measured, in our plane-wave PAW DFT code. Each is under its method's name: the screened hybrid HSE06; DD-r²SCAN, which is r²SCAN with a share of 1/ε∞ = 0.248 of unscreened exact exchange; the middle-range hybrid HISS; or plain r²SCAN, whose gap is too narrow. The cell has 168 sites, on r²SCAN's lattice, with one mean-value k-point and smooth cutoffs centred on 480 eV (HSE06 and HISS) and 510 eV (DD-r²SCAN and r²SCAN). Each charge's start came from a search of many sites, shapes and spins in r²SCAN and HSE06, on an earlier build. HSE06 relaxed those starts. To find two states that a downhill path joins, one charge's structure is then given the other charge and relaxed. Each method relaxed both states at those spins, and followed each along the line through the minima, with closed shells kept unpolarised. Lower electronic states were searched for at both minima's structures, and not at the other points. The points take a looser SCF tolerance than the default, which moved a test's energy by under 0.2 meV. Where the carrier leaves its orbital on the defect, the difference of the two curves is extended as a straight line. Levels have Kumagai and Oba's correction (Phys. Rev. B 89, 195205), and count from that method's own band edges. The ions beyond the cell are added, as a second vibration that a point charge displaces, to the relaxation energies, Huang–Rhys factors, light, barriers and cross-sections. Cross-sections follow Alkauskas, Yan and Van de Walle (Phys. Rev. B 90, 075202), on each method's anharmonic curves. All take HSE06's electron–phonon coupling with the bands within 26 meV of the edge, uncorrected for the cell's charge, and a point charge's Sommerfeld factor at HSE06's harmonic mean mass. That analysis is by our own code. There is no spin–orbit coupling, dispersion term, vibrational entropy or narrowing of the gap by vibrations.", "lab_check": {"result": "This kind missed most of the marks that were set before it was compared with measurements. Only its levels passed. The figures are HSE06's, mostly for Si, Ge and GaN, and no gate oxide or silicon nitride was checked.", "levels": "Passed in HSE06 and DD-r²SCAN, and missed in the other two. 55 of 57 were found, and missed by 0.13 eV on average (10% of the gap), and by up to 0.67. DD-r²SCAN's missed by 0.13, HISS's by 0.18 and r²SCAN's by 0.28. Differences within a host missed by 0.14 eV, which is 90% of their mean size, though those over 0.2 eV had the right sign in 93% of pairs. The only three in oxides (Ga₂O₃ and ZnO) were all about 0.4 eV too shallow (34 to 71% of their depth). HSE06's gaps of GaN and AlN are 8% too narrow, and the other hybrids' 5 to 16% too wide. Oxides' gaps may be further off.", "relaxation_energies": "Missed. 20 were too large by 0.17 eV on average (53% of the measured mean), as an offset and not a factor, and the other hybrids' were larger still. In GaN about 0.07 eV of that comes from how the measured ones are defined. Changes within a host were good to 28%, and those over 0.1 eV had the right sign in 96% of pairs. Ten phonon energies were 37% too low, largely as they leave out the ions beyond the cell.", "light": "Missed. All 16 energies were too low, by 0.45 eV on average (17%; DD-r²SCAN's missed by 12% and HISS's by 11%) and by up to 1.3 in ZnO, though changes over 0.2 eV within a host all had the right sign. Ten widths in GaN were within 11% on average, but their order was unreliable.", "cross_sections": "Missed badly. 30 of 44 got a value. The 16 that release under three times their relaxation energy were off by a median factor of 10, and by up to 10⁵. The other 14 were off by a median factor of about 6,000, and by up to 10¹⁰ or more, nearly all too low, as were all 7 at attractive centres.", "barriers": "Missed. The cross-sections' own had a value for only 11, which missed by 0.02 eV on average, or as much as their size. Of the 16 classical barriers on the curves, 8 were under 0.1 eV, and the rest were 0.12 to 2.3 eV. So a high barrier or a small cross-section here doesn't show that the real capture is slow."}, "known_error": "A random sample, of 69 levels of 25 defects, was repeated in HSE06 in a cell about twice as large, at one k-point. In gaps over 2 eV the levels moved by 0.3% of the gap on average, the relaxation energies by 1.5% of their mean and the barriers by 5% of theirs. In narrower gaps those were 1.3%, 7% and 27%, the last mostly in a few cases. Cross-sections typically moved under twofold, but at worst by over 10⁵ (in Ge). By the later, fuller set of those repeats, about one in nine distances between the minima, and one in seven Huang–Rhys factors, moved by 10% or more. Searching 26 crossings in all coordinates changed their barriers by about 20% of their mean, and lowered 5 by over 0.1 eV. In a small cell, VASP's HSE06 repeated 172 sums of the two relaxation energies to 0.3% of their mean in the wider gaps, and to 0.5% in the narrower. In one more it ended in another electronic state, and was 55% higher. A barrier that rests on an extended curve is rough. Searching 61 defects again, with three times the random moves, found a lower state at 7 of their 183 stable charges (4%).", "definitions": "Q is the mass-weighted distance along the straight line from the higher charge's minimum (x = 0) to the lower's (x = 1). A charge's relaxation energy is its energy at the other's structure above its own minimum. Its phonon energy is from the cell's curvature along Q about that minimum, and its Huang–Rhys factor counts the phonons in its relaxation. A barrier on the curves is the least classical energy at which the two states meet, with the carrier at its band's edge. Tunnelling or a crossing off the line can make a real activation energy far lower, and a repulsive centre's field adds to it. Marcus's is (released − λ)²/4λ, for the mean relaxation energy λ, where the two are within twofold. A capture is inverted if it releases more than the final charge's relaxation energy. Light's energies are vertical ones, between the level and that band's edge. They're given where they lie in the gap and both charges keep the carrier on the defect, and don't show that it glows. A width is at half height, for a Gaussian. It takes one vibration along the line for all those in the cell, and so is narrower than they would give wherever soft and stiff ones both take part. A cross-section is for direct capture by many phonons alone, into one final structure, and is the coefficient over √(3kT/m), with the density-of-states mass. It leaves out capture through excited or hydrogen-like states, other vibrations, Auger capture and light, so a real one can be far larger. The carrier is taken to be in its band, though many oxides trap holes by themselves. A host's atom between the sites, with an empty site beside it, has sometimes just swung aside by about 1 Å, with its bonds whole. A small v is a vacancy.", "notes_with_values_in_HSE06_unless_they_name_another_method": ["Some of these results are doubtful; see the notes after them."], "band_gap_eV": {"HSE06": 5.77, "DD-r²SCAN": 6.95, "HISS": 6.62, "r²SCAN": 4.99}, "level_above_valence_band_eV": {"HSE06": 4.1, "DD-r²SCAN": 4.7, "HISS": 4.76, "r²SCAN": 3.16}, "distance_between_the_minima_u½Å": {"HSE06": 1.48, "DD-r²SCAN": 1.48, "HISS": 1.43, "r²SCAN": 3.3}, "longest_move_of_an_atom_Å": {"HSE06": 0.36, "DD-r²SCAN": 0.36, "HISS": 0.35, "r²SCAN": 0.54}, "part_of_each_relaxation_energy_from_ions_beyond_the_cell_eV": 0.21, "states": [{"charge": 0, "net_spin_μB": 1, "structure_in_HSE06": "One C lies 0.92 Å from a 4-fold site of Si, with 3 N at 1.43 to 1.47 Å and 1 H at 1.88 Å. One H lies between the sites, with 1 N at 1.00 Å. Those two atoms are 1.88 Å apart.", "relaxation_energy_eV": {"HSE06": 1.57, "DD-r²SCAN": 1.72, "HISS": 1.63, "r²SCAN": 1.97}, "phonon_energy_meV": {"HSE06": 59, "DD-r²SCAN": 65, "HISS": 63, "r²SCAN": 71}, "Huang_Rhys_factor": {"HSE06": 25.0, "DD-r²SCAN": 25.0, "HISS": 24.0, "r²SCAN": 26.0}}, {"charge": -1, "net_spin_μB": 0, "structure_in_HSE06": "One C lies between the sites, with 3 N at 1.51 to 1.65 Å. One H lies between the sites, with 1 N at 1.01 Å. A 4-fold site of Si is empty, 1.28 Å from the C and 0.90 Å from the H. Those two atoms are 2.18 Å apart.", "relaxation_energy_eV": {"HSE06": 1.08, "DD-r²SCAN": 1.22, "HISS": 1.16, "r²SCAN": 1.34}, "phonon_energy_meV": {"HSE06": 71, "DD-r²SCAN": 74, "HISS": 75, "r²SCAN": 44}, "Huang_Rhys_factor": {"HSE06": 14.0, "DD-r²SCAN": 15.0, "HISS": 14.0, "r²SCAN": 28.0}}], "electron_capture": {"reaction": "C_Si–H_i(0) + e⁻ → C_Si–H_i(-1)", "centre": "neutral", "energy_released_eV": {"HSE06": 1.66, "DD-r²SCAN": 2.25, "HISS": 1.86, "r²SCAN": 1.82}, "barrier_on_the_curves_eV": {"HSE06": "not found, as the level stops moving", "DD-r²SCAN": "not found, as the level stops moving", "HISS": "not found, as the level stops moving"}, "Marcus's_barrier_eV": {"HSE06": 0.02, "DD-r²SCAN": 0.1, "HISS": 0.04, "r²SCAN": 0.0}, "emitted_light_eV": {"HSE06": 0.59, "DD-r²SCAN": 1.03, "HISS": 0.7, "r²SCAN": 0.49}, "its_width_at_0_K_eV": {"DD-r²SCAN": 0.57, "HISS": 0.56}, "absorbed_light_that_frees_the_carrier_eV": {"HSE06": 3.24, "DD-r²SCAN": 3.97, "HISS": 3.49, "r²SCAN": 3.79}, "no_cross_section": "The curves give none."}, "hole_capture": {"reaction": "C_Si–H_i(-1) + h⁺ → C_Si–H_i(0)", "centre": "attractive", "energy_released_eV": {"HSE06": 4.1, "DD-r²SCAN": 4.7, "HISS": 4.76, "r²SCAN": 3.16}, "barrier_rests_on_an_extended_curve_in": "HSE06 and r²SCAN", "Marcus's_barrier_eV": {"HSE06": 1.46, "DD-r²SCAN": 1.78, "HISS": 2.03, "r²SCAN": 0.34}, "emitted_light_eV": {"HSE06": 2.53, "DD-r²SCAN": 2.99, "HISS": 3.13, "r²SCAN": 1.19}, "its_width_at_0_K_eV": {"HSE06": 0.88, "DD-r²SCAN": 0.92, "HISS": 0.92, "r²SCAN": 0.57}, "absorbed_light_that_frees_the_carrier_eV": {"HSE06": 5.18, "DD-r²SCAN": 5.92, "HISS": 5.92, "r²SCAN": 4.5}, "doubts_on_the_cross_section": "With the coupling at C_Si–H_i(-1) instead, HSE06 gives 2.8e-21 cm². An attractive centre often captures much faster through its hydrogen-like states.", "direct_multiphonon_cross_section_at_300_K_cm²": {"HSE06": 2.6e-22, "DD-r²SCAN": 2.2e-24, "HISS": "under 1e-24"}, "in_HSE06": {"coupling_eV_per_u½Å": 0.0039, "coupling_taken_at": "C_Si–H_i(0)", "Sommerfeld_factor_at_300_K": 21.0, "coefficient_at_300_K_cm³_per_s": 3e-15, "cross_section_cm²": {"150 K": 2.4e-22, "450 K": 6.8e-22}, "its_activation_energy_near_300_K_eV": 0.04}}, "agreement_between_methods": {"the_level_lies": {"in the gap's upper half": "HSE06, DD-r²SCAN, HISS and r²SCAN"}, "the_electron's_capture_is": {"inverted": "HSE06, DD-r²SCAN, HISS and r²SCAN"}, "the_hole's_capture_is": {"inverted": "HSE06, DD-r²SCAN, HISS and r²SCAN"}, "range_of_λ_among_the_hybrids_as_percent_of_its_mean": 10}, "atoms_in_HSE06": {"orbital_that_takes_the_carrier": "By Löwdin's projections at x = 0.5 and one k-point, which can make like atoms differ, it has 63% on C1 (mostly p), 7% on N2 (mostly p), 6% on N4 (mostly p) and 6% on N3 (mostly p), and 1% on the half of the atoms that is furthest from the defect.", "bonds_and_near_distances_that_change_most_Å_from_0_to_-1": ["N4–C1 1.471 → 1.646", "N3–C1 1.471 → 1.641", "N2–C1 1.434 → 1.508", "Si3–N4 1.796 → 1.739", "Si2–N3 1.796 → 1.740", "Si1–N4 1.767 → 1.729"], "columns": "atom | place at x = 0, in Å from the defect's middle | move to x = 1, in Å | moments at x = 0 and 1, in μB | Bader charges likewise", "nearest_atoms": ["C1 | -0.01 -0.94 -0.01 | 0.07 -0.35 0.00 | 0.51 0.00 | 0.96 0.47", "H1 | 0.01 0.94 0.01 | -0.01 -0.06 0.00 | 0.01 0.00 | 0.42 0.45", "N1 | 0.18 1.93 -0.01 | -0.01 -0.05 0.00 | 0.00 0.00 | -2.02 -2.05", "N2 | 1.42 -0.80 -0.01 | 0.04 0.06 0.00 | 0.10 0.00 | -1.91 -1.97", "N3 | -0.71 -0.71 -1.28 | -0.01 0.01 -0.04 | 0.08 0.00 | -1.89 -1.98", "N4 | -0.71 -0.71 1.26 | -0.01 0.02 0.04 | 0.08 0.00 | -1.89 -1.98", "Si1 | -2.24 -1.58 1.41 | 0.02 0.02 0.00 | 0.02 0.00 | 3.18 3.18", "N5 | -2.31 -2.55 -0.01 | -0.07 0.02 0.00 | 0.01 0.00 | -2.39 -2.39", "Si2 | -0.02 -0.04 -2.79 | -0.01 -0.01 0.01 | 0.03 0.00 | 3.17 3.16", "Si3 | -0.02 -0.04 2.78 | -0.01 -0.01 -0.01 | 0.03 0.00 | 3.17 3.16"]}, "curves_in_HSE06": {"columns": "x | Q in u½Å | the cell's energy in eV above its own minimum, of C_Si–H_i(0) | of C_Si–H_i(-1). Brackets mark a point that the curve leaves out, as one charge's electrons are changing their state there or before it, and a dash one that wasn't obtained.", "points": ["-1.86 | -2.74 | 2.632 | –", "-1.55 | -2.29 | 1.612 | (2.500)", "-1.00 | -1.47 | 0.553 | 1.774", "-0.35 | -0.52 | 0.084 | 1.241", "0.00 | 0.00 | 0.000 | 0.871", "0.25 | 0.37 | 0.066 | 0.570", "0.50 | 0.74 | 0.300 | 0.287", "0.75 | 1.11 | 0.732 | 0.079", "1.00 | 1.48 | 1.366 | 0.000", "1.34 | 1.98 | 2.513 | 0.162", "1.65 | 2.44 | 3.775 | 0.599", "2.00 | 2.95 | (5.224) | 1.380", "2.39 | 3.54 | – | 2.559"]}, "host_crystal": {"primitive_cell_Å": ["0.0000 0.0000 -2.9061", "3.8027 -6.5865 0.0000", "-7.6055 0.0000 0.0000"], "supercell_matrix": [[0, 2, 1], [0, 1, -1], [-4, -1, 0]], "nearest_image_Å": 13.2, "means_over_directions_in_r²SCAN": {"optical_permittivity": 4.02, "static_permittivity": 7.75, "mean_longitudinal_optical_phonon_meV": 130}, "masses_of_one_band_and_valley_in_HSE06": {"electron": {"density_of_states": 0.71, "harmonic_mean": 0.47}, "hole": {"density_of_states": 1.0, "harmonic_mean": 0.96}}}, "notes_on_the_results": {"notes_with_values_in_HSE06_unless_they_name_another_method": ["C_Si–H_i(0) is never the lowest charge (a negative U), by at least 0.08 eV: +1 and -1 are equal at 2.87 eV from the valence band's edge.", "This C_Si–H_i(-1) lies 1.31 eV above the lowest that was found at that charge, and so is metastable. The level between the two charges' lowest states is at 2.79 eV from the valence band's edge.", "In C_Si–H_i(-1), C has left its site.", "In HSE06, DD-r²SCAN and HISS the level stops moving along the line before it reaches the conduction band. An excited state, which an extended curve may follow, or other motions could still take it there, so this doesn't show that electrons are captured slowly.", "In r²SCAN an atom ended over 0.25 Å from its start, so the values are for another structure than HSE06's."]}, "run_times": ["HSE06 relaxation and search for lower electronic states in our DFT code, 4 runs (169 atoms): 23 to 32 s each on one H200.", "HSE06 in our DFT code: both charges' relaxations, the points of both curves, and the searches for lower electronic states (169 atoms): 129 s on one H200.", "HSE06 relaxation of the perfect supercell, and band edges in the primitive cell, in our DFT code (168 atoms): 27 s on one H200.", "HSE06 electron–phonon couplings with the band edges in our DFT code (169 atoms): 102 s on one H100.", "DD-r²SCAN in our DFT code: both charges' relaxations, the points of both curves, and the searches for lower electronic states (169 atoms): 178 s on one H200.", "DD-r²SCAN relaxation of the perfect supercell, and band edges in the primitive cell, in our DFT code (168 atoms): 17 s on one H200.", "HISS in our DFT code: both charges' relaxations, the points of both curves, and the searches for lower electronic states (169 atoms): 177 s on one H200.", "HISS relaxation of the perfect supercell, and band edges in the primitive cell, in our DFT code (168 atoms): 37 s on one H200.", "r²SCAN in our DFT code: both charges' relaxations, the points of both curves, and the searches for lower electronic states (169 atoms): 417 s on 32 vCPUs (AMD EPYC).", "r²SCAN relaxation of the perfect supercell, and band edges in the primitive cell, in our DFT code (168 atoms): 12 s on 32 vCPUs (AMD EPYC)."]}